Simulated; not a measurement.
{"formula": "C7H13FeNO9", "space_group": "P-1", "property": "refractive index and optical absorption", "method": {"name": "r²SCAN+U+rVV10 by independent particles, moved to HSE06's gap, without excitons, local fields, phonons or spin–orbit coupling", "program": "dft", "known_error": "We have no test on magnets, and in our tests on 54 other crystals with direct gaps over 1.2 eV, it missed the refractive index measured below the gap by 3% on average."}, "notes": ["In a magnet one shift for all transitions is crude, and those within an ion's own shell, which colour many such crystals, are missing. Local fields would lower the index and the absorption most for light polarised perpendicular to its chains.", "The onsets share the error of HSE06's gap. In our tests on 44 magnetic insulators of 3d metals, HSE06 missed the measured gap, mostly an edge of absorption, by 0.7 eV on average, and was usually too wide.", "Coordinates of k are in the reciprocal axes of the conventional cell.", "The remaining notes are on the crystal's structure and ground state.", "In our tests on oxides, the gap in r²SCAN with a U missed measured ones by 0.5 eV on average, and was about as often too wide as too narrow.", "r²SCAN+U+rVV10 can choose the wrong magnetic order, or give one to a crystal that really has none."], "caution": "Some of these results are doubtful; see the notes after them.", "values": {"refractive_index_at_long_wavelengths": 1.76, "electronic_permittivity": 3.09, "refractive_index_at_589_nm": 1.82, "refractive_index_at_589_nm_by_polarisation": {"at 10° from a": 1.48, "at 28° from c": 1.66, "at 27° from b": 2.25}, "birefringence_at_long_wavelengths": 0.381, "birefringence_at_589_nm": 0.767, "abbe_number": null, "onset_of_direct_absorption_at_1_per_μm_eV": 1.91, "onset_above_band_gap_eV": 0.01, "onset_of_direct_absorption_at_10_per_μm_eV": 4.2, "direct_absorption_at_589_nm_per_μm": 2.1, "efficiency_of_an_ideal_solar_cell_0.5_μm_thick_by_direct_absorption_percent": 17.5}, "structure": {"cell": {"a": 6.989, "b": 9.016, "c": 8.962, "alpha": 89.27, "beta": 99.72, "gamma": 107.84}, "sites": [["N", "2i", 0.1031, 0.2483, 0.9666], ["H", "2i", 0.01, 0.5459, 0.3334], ["H", "2i", -0.0702, 0.1417, 0.302], ["H", "2i", 0.0677, 0.772, 0.5518], ["H", "2i", 0.2276, 0.672, 0.8381], ["H", "2i", 0.202, 0.1466, 0.4963], ["H", "2i", 0.3548, 0.566, 0.4464], ["H", "2i", 0.3479, 0.049, 0.8759], ["H", "2i", 0.2854, 0.336, 0.1722], ["H", "2i", 0.304, 0.8889, 0.9539], ["H", "2i", 0.3845, 0.4927, 0.6058], ["H", "2i", 0.4224, 0.7387, 0.6338], ["H", "2i", 0.3807, 0.2141, 0.6349], ["H", "2i", 0.4024, 0.1233, 0.265], ["Fe", "1a", 0, 0, 0], ["Fe", "1f", 0.5, 0, 0.5], ["C", "2i", 0.0186, 0.2817, 0.8287], ["C", "2i", 0.0599, 0.4322, 0.7784], ["C", "2i", 0.1337, 0.8539, 0.2635], ["C", "2i", 0.1912, 0.5534, 0.875], ["C", "2i", 0.2255, 0.3654, 0.0599], ["C", "2i", 0.273, 0.5209, 0.0196], ["C", "2i", 0.4048, 0.6503, 0.1311], ["O", "2i", 0.021, 0.2175, 0.3794], ["O", "2i", 0.1582, -0.0115, 0.2099], ["O", "2i", 0.2366, 0.9573, 0.8954], ["O", "2i", 0.2326, 0.8281, 0.3853], ["O", "2i", 0.3052, 0.1192, 0.5712], ["O", "2i", 0.3264, 0.5657, 0.5487], ["O", "2i", 0.433, 0.7878, 0.0892], ["O", "2i", 0.4579, 0.8462, 0.6787], ["O", "2i", 0.4772, 0.6137, 0.2602]], "relaxed_in": "r²SCAN+U+rVV10 (U = 2.5 eV on Fe)", "starting_structure": "a measured one from the Crystallography Open Database"}, "ground_state": {"method": "r²SCAN+U+rVV10", "program": "dft", "energy_above_hull_meV_per_atom": 100, "magnetic_order": "ferrimagnetic", "kind_of_order_is_decided_in_this_method": false}, "notes_on_the_results": {"notes": ["Every transition is moved up by 0.55 eV, which makes the least direct gap 1.91 eV, as in HSE06. That is also its band gap, to within 0.02 eV.", "The transition across r²SCAN+U+rVV10's least direct gap, at the zone-boundary point k = (0.5, 0, −0.5), is weak: its Kane energy 2|p|²/m is 0.19 eV, as a mean over polarisations. The first transition at that point whose mean Kane energy is 1 eV or more lies 2.29 eV higher.", "Some polarisation reaches 1 per μm at 1.91 eV, but from 3.59 to 3.99 eV none does, and only at 4.17 eV do they all. The first polarisation lies at 54° from c and the last at 37° from a, 86° apart. In between, the strongest absorption falls back to 0.00 per μm, at 2.64 eV.", "Up to 9 eV, the mean ε₂, smoothed, has 6 peaks, of which the lowest in energy and the most prominent are 0.88 at 2.1 eV, 0.38 at 3.0 eV, 1.9 at 4.7 eV and 2.5 at 5.6 eV.", "Light of 589 nm lies above the direct gap, so the index there is the real part of a complex one, which we haven't tested and which can change fast with the wavelength. The mean index doesn't rise from 656 nm to 486, where it is 2.07 and 1.70, so it has no Abbe number.", "Sunlight (AM1.5G) offers 17.1 mA/cm² above the band gap of 1.89 eV, of which a film 500 nm thick on a mirror, with no reflection at its front, absorbs 12.0. With only the radiative loss of a perfect absorber with that gap, a film's efficiency would be 17.5%.", "A weaker band lies below the main absorption, and the onset at 1 per μm may be either's.", "The remaining notes are on the crystal's structure and ground state.", "Its volume ends 7% smaller and its cell's c ends 8% shorter than in the measured structure from which it began. The calculation leaves out thermal and zero-point expansion.", "The magnetic order is undecided, since the lowest states are too close to rank with confidence. Its opposed Fe moments are equal, as in an antiferromagnet, and it counts as ferrimagnetic only because no symmetry relates their sites."]}, "run_times": {"this_property": ["HSE06 single point with band energies (62 atoms, 18 k-points, bands at 8 k-points, spin-polarised): 2.5 min on 32 vCPUs (AMD EPYC).", "r²SCAN+U+rVV10 single point with independent-particle optics, 2 runs (62 atoms, 96 k-points, spin-polarised): 6.2 min (1 k-point for the optics, 83 empty bands) and 74 min (147 empty bands) on 16 vCPUs (AMD EPYC).", "Together these used 23 vCPU-hours."]}}